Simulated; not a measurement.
{"material": "amorphous Ho₀.₉Ga₀.₁O₁.₅ on GaN", "family": "amorphous insulators on GaN and silicon carbide", "design": {"channel": "GaN", "host": "Ho", "guest": "Ga", "share": 0.1, "nitrogen": 0}, "what": "band alignment of amorphous Ho₀.₉Ga₀.₁O₁.₅ on GaN(0001)", "method": "The line-up is the mean of 10 stacks in r²SCAN, and the insulator's edges are the median of 6 vibrating cells in dielectric-dependent PBE0. All were quenched with the learned potential PET-MAD. The channel's edges are HSE06's, with spin–orbit coupling. The code is our DFT code, but for the channel's lattice and spin–orbit shift and the permittivity, which are VASP's. The interfaces are abrupt, with no interlayer. A stack has a gap if r²SCAN gives it over 0.3 eV at its one k-point. The others are averaged in, and the barriers are unsound if they are the majority. The optical permittivity is from r²SCAN in VASP.", "check_against_measurements": {"summary": "Barriers for holes were compared with 18 photoemission values from three groups, mostly of simple oxides on GaN. A change of insulator within one group's values was 0.63 eV off, against 1.03 eV for predicting no change, but among the metal oxides alone it was hardly better than predicting no change. Barriers for electrons failed the same check (1.6 eV off, no better than no change), and oxynitrides, the interface's own dipole and the other properties are unchecked.", "properties": {"barrier for holes": {"bar": "missed, with an error in a change of 0.63 eV, where 0.5 was allowed and predicting no change gives 1.03", "least_change_taken_as_resolved": "0.65 eV"}}, "failed": {"barrier for electrons": "an error in a change of 1.63 eV, against a bar of 0.50 and 1.60 for predicting no change"}}, "known_limit": "Against 12 measured cases on GaN and SiC, ten of this method's conduction edges were within about 0.8 eV, as often high as low. MgO's was about 3 eV too low, and that of an oxide of Al and Ti 1.5 eV too high. So a change in the barrier for electrons between insulators was no better than predicting none. Where our DFT code holds a lanthanide's 4f shell in the core, it uses pslibrary's PAW files with an added f projector. That projector was set by agreement with VASP, so a repeat in VASP isn't wholly independent.", "caveats": ["The learned potential treated Ho as Y. DFT has Ho with its 4f shell in the core, so the edges leave out any 4f levels.", "By our own rule, a cell is partly crystallised if its cations' strongest Bragg peak is over half a perfect crystal's. Glassy ones have 0.15 to 0.4 of it, and some lie between.", "The hybrid's gaps of these glasses can miss those of real films by about 2 eV either way. Silica's is 9.9 eV against a measured 8.9 (Afanas'ev and Stesmans, 2000), and MgO's barriers on GaN are 2.3 eV for holes and 0.1 for electrons, against a measured 1.2 and 2.8 (Supardan and colleagues, 2019)."], "percent_of_stacks_with_a_gap": 100.0, "channel_gap_ev": 3.154, "values": {"electron_barrier_ev": 1.408, "hole_barrier_ev": 0.953, "insulator_gap_ev": 5.514, "density_g_cm3": 8.226, "optical_permittivity": 3.767}, "standard_errors_of_sampling": {"electron_barrier_ev": 0.108, "hole_barrier_ev": 0.11, "insulator_gap_ev": 0.056, "density_g_cm3": 0.056, "optical_permittivity": 0.026}, "partly_crystallised_but_counted_with_the_rest": {"stacks": "1 of 10", "cells_of_the_glass": "1 of 6"}, "definitions": "The barrier for holes is the channel's valence edge less the insulator's, and that for electrons is the insulator's conduction edge less the channel's. By our own rule, the glass's valence edge passes over one filled level for every 20 anions, which in oxides usually puts it 0.2 to 0.7 eV under the highest, and with nitrogen can put it further. Its conduction edge passes over up to as many empty levels that are spread over fewer than ten atoms.", "run_times": ["r²SCAN and HSE06 on the channel's crystal in our DFT code (4 atoms): 11 s on 16 vCPUs (Intel Xeon).", "melt, quench and vibrations of the glass with PET-MAD, 6 runs (100 atoms): 1,534 to 1,810 s each on 4 vCPUs (AMD EPYC).", "r²SCAN relaxation of the glass in our DFT code, 6 runs (100 atoms): 187 to 495 s each on 16 vCPUs (AMD EPYC, Intel Xeon).", "levels of the glass in our DFT code, once with HSE06 and twice with dielectric-dependent PBE0, 6 runs (100 atoms): 275 to 605 s each on 16 vCPUs (AMD EPYC, Intel Xeon).", "melt and quench of the insulator on the channel with PET-MAD, 10 runs (282 atoms): 1,036 to 2,032 s each on 16 vCPUs (AMD EPYC, Intel Xeon).", "r²SCAN relaxation of the stack in our DFT code, 10 runs (372 atoms): 515 to 974 s each on 16 vCPUs (Intel Xeon)."]}